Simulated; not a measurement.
{"material": "amorphous SiO₂/largely crystalline HfO₂ with an oxide layer of 50% Al and 50% Na", "family": "dipole layers between amorphous silica and largely crystalline hafnia", "design": {"dopant": "Na", "codopant": "Al", "share": 50}, "added_cations_1e14_per_cm2": {"Al": 3.63, "Na": 3.63}, "method": "Learned potentials made this structure. NEP89 quenched the two films, and PET-MAD relaxed them, and then, with every mass set to 25 u, melted the middle of the stack at 5000 K, held it at 3200 K for 4.5 ps, cooled it to 1400 K in 9 ps and then to 100 K, and relaxed it. r²SCAN at 500 eV (PAW, Γ point, dipole correction) then relaxed it for up to 12 steps, towards 0.12 eV/Å. Atoms tagged 0 stayed where the potentials put them, and those tagged 2 moved as one body. The undoped stacks' and crystalline oxides' values were calculated beforehand in the DFT code, with the same PAW files. A threshold shift is the vacuum step of a blank, which is the same stack with a layer of HfO₂, less this stack's.", "check_against_measurements": "This method missed its check: for six elements, differences between mean shifts were 0.32 V off, where 0.25 was allowed and predicting no change gives 0.44. That supports a large change's direction, and not its size. The other quantities are unchecked. Measured with Al alone, in other stacks: +40 mV for each 10¹⁴/cm² (Suarez-Segovia et al., IEEE Electron Device Letters), and +0.12 V for 0.56 nm of its oxide (Zheng et al., IEEE Transactions on Electron Devices, 2022). No measured shift was compared for Na.", "limits": "There is no silicon channel, gate metal or fixed charge, and the layer was put at the interface by hand. The potentials have no explicit long-range electrostatics. PET-MAD's energies favour large dipoles more than r²SCAN's do, so it probably exaggerates differences between layers. The slab's free faces can set its gap. The melt's height is fixed by an assumed volume for each oxide, which the added thickness mostly repeats.", "note": "This is one small glass. Its step scatters from glass to glass by 0.6 to 1.2 V, depending on the layer, so only the mean of many is a prediction. A state's shares are as the DFT code divides it among the atoms, and another division would give other shares.", "zero_of_the_shifts": "The blank only adds HfO₂ to HfO₂, which should shift nothing, yet its vacuum step lies 0.26 ± 0.05 V from that of the stack with no layer, for an unknown cause. So the zero of these shifts is unsure by about that much, and those from the blank were mostly more negative than the measured ones.", "threshold_shift_of_all_cells_V": {"mean": -0.811, "standard_error": 0.077, "cells": 125, "mean_from_the_stack_with_no_layer": -0.545}, "r2SCAN": {"vacuum_step_hafnia_less_silica_eV": -3.251, "slab_gap_eV": 2.286, "highest_filled_state_shares": {"Si": 0.03, "O": 0.94, "Hf": 0.0, "Al": 0.0, "Na": 0.02}, "lowest_empty_state_shares": {"Si": 0.0, "O": 0.39, "Hf": 0.61, "Al": 0.0, "Na": 0.0}, "threshold_shift_V": 1.558, "largest_force_left_eV_per_angstrom": 0.094, "dopants": {"Al": {"effective_coordination_number": 3.89, "oxygen_bond_angstrom": 1.769, "share_of_its_oxygens_on_Si": 0.57, "share_of_its_oxygens_on_Hf": 0.43}, "Na": {"effective_coordination_number": 3.19, "oxygen_bond_angstrom": 2.31, "share_of_its_oxygens_on_Si": 0.91, "share_of_its_oxygens_on_Hf": 0.18}}, "Si_O_Si_bridges": 42, "oxygens_on_one_Si": 12, "O_O_bonds": 0}, "structure_from_the_learned_potentials": {"cell_angstrom": [10.5, 10.5, 28.0], "elements": "Si O O O O O Si O O O O O Si Si O Si O O O Si O O O Si O Si Si Si O O Si Si O Si Si Si O O O Si Si O Si O O Si O O O O O Si O Si O O O O Si O Si O Si O O O O O O O O O O O O O O O Hf Hf O O O O O Hf Hf Hf Hf O O O O O O O Hf O Hf Hf O Hf O Hf Hf O O O O O Hf O O O O O O Hf O O O Hf O O Hf Hf O Hf O O Hf O Hf Hf O Hf O O O O O O Hf Hf O Al Na Na O Na O Al Na O Al O O O Al O", "tags": "1101111100111111100001001000011101100010000010000010101010100010111001111112221212212121112122112122222122211121121221121211111222122122111222111111111111111111", "positions_angstrom": [[7.196, 0.755, 11.9], [1.108, 6.41, 13.315], [5.498, 1.942, 7.59], [5.297, 8.122, 11.814], [8.449, 0.661, 12.94], [1.033, 4.856, 9.228], [2.002, 6.156, 9.171], [7.905, 3.235, 13.243], [8.62, 5.064, 6.491], [3.021, 6.167, 7.797], [2.022, 8.138, 15.551], [3.607, 1.515, 12.321], [10.363, 5.751, 12.536], [2.801, 1.435, 10.893], [9.911, 6.462, 11.105], [7.515, 6.266, 14.059], [6.25, 5.786, 13.08], [2.45, 4.68, 5.588], [6.457, 4.384, 7.82], [3.416, 8.642, 6.052], [3.221, 0.674, 7.23], [7.756, 4.735, 11.005], [1.993, 8.897, 6.848], [6.089, 3.212, 6.768], [6.738, 7.811, 14.126], [8.752, 9.887, 7.113], [2.376, 6.126, 6.282], [6.188, 8.374, 7.603], [5.011, 3.895, 5.765], [3.961, 1.472, 9.685], [8.464, 6.121, 10.486], [6.447, 8.478, 10.721], [9.232, 0.253, 5.813], [4.864, 2.264, 12.929], [8.495, 1.927, 14.038], [0.744, 7.982, 7.374], [3.233, 3.182, 7.583], [9.786, 8.64, 7.285], [1.07, 7.533, 8.899], [7.53, 5.58, 7.607], [8.826, 3.444, 6.392], [0.48, 1.343, 7.431], [0.002, 1.269, 5.871], [3.533, 9.895, 5.021], [8.42, 5.968, 8.897], [3.462, 3.5, 5.984], [7.404, 2.807, 5.921], [4.726, 8.61, 6.985], [8.807, 0.345, 8.432], [3.287, 2.171, 5.077], [3.981, 7.173, 13.8], [3.953, 1.818, 8.132], [7.045, 9.937, 11.047], [2.821, 0.724, 5.624], [10.071, 1.948, 14.343], [9.991, 2.781, 5.464], [4.532, 2.882, 14.358], [9.069, 2.975, 7.934], [5.432, 7.226, 13.187], [6.768, 6.92, 7.185], [9.789, 1.638, 8.491], [0.836, 6.633, 6.444], [7.188, 3.481, 11.796], [7.237, 9.408, 6.939], [10.28, 2.14, 9.944], [7.418, 2.067, 10.977], [7.582, 1.634, 15.329], [3.229, 7.18, 5.371], [1.272, 0.677, 5.11], [5.967, 1.027, 12.96], [1.896, 0.158, 10.917], [5.97, 8.518, 9.196], [1.468, 3.922, 18.062], [9.216, 5.319, 19.035], [8.864, 1.874, 19.277], [10.053, 5.38, 22.929], [1.996, 5.385, 22.969], [7.564, 3.637, 21.161], [2.404, 1.92, 17.772], [0.848, 0.13, 22.549], [2.914, 6.366, 10.439], [10.09, 3.629, 20.972], [1.997, 8.879, 22.969], [6.218, 8.952, 19.248], [4.798, 5.391, 22.91], [10.259, 0.193, 18.78], [3.428, 8.884, 21.434], [10.206, 3.441, 18.85], [2.71, 5.433, 17.507], [1.265, 6.69, 17.859], [4.799, 1.891, 22.912], [0.083, 4.229, 12.033], [10.09, 7.131, 20.973], [4.839, 7.136, 20.952], [0.973, 1.786, 19.232], [0.89, 9.018, 18.666], [8.681, 5.387, 21.457], [6.423, 7.318, 17.3], [8.681, 1.887, 21.456], [0.848, 7.132, 22.551], [7.566, 7.139, 21.161], [6.089, 0.139, 22.544], [4.798, 8.888, 22.908], [2.436, 8.761, 17.331], [0.85, 3.631, 22.551], [2.31, 0.131, 21.151], [4.838, 3.634, 20.956], [3.671, 8.86, 19.278], [7.523, 5.547, 15.486], [3.742, 5.356, 19.262], [6.091, 3.638, 22.544], [9.628, 2.788, 16.992], [6.191, 1.788, 18.883], [7.238, 5.389, 22.973], [3.751, 1.928, 19.304], [2.313, 3.634, 21.154], [10.053, 8.887, 22.928], [7.582, 8.943, 17.779], [6.961, 3.686, 17.487], [2.0, 1.88, 22.968], [3.787, 7.203, 17.329], [6.091, 7.139, 22.541], [6.248, 5.479, 19.027], [2.777, 5.246, 15.426], [5.074, 7.218, 18.884], [7.608, 5.661, 17.433], [1.988, 2.547, 15.772], [3.43, 1.884, 21.437], [7.241, 1.89, 22.979], [7.562, 0.14, 21.162], [5.3, 3.628, 18.823], [7.238, 8.89, 22.974], [3.429, 5.386, 21.436], [4.97, 0.102, 18.808], [2.31, 7.134, 21.149], [8.68, 8.89, 21.455], [8.931, 8.935, 19.367], [3.458, 0.12, 17.376], [3.976, 3.56, 17.159], [4.837, 0.137, 20.955], [10.058, 1.881, 22.925], [10.089, 0.127, 20.97], [10.203, 7.29, 18.858], [7.652, 1.744, 17.354], [8.984, 6.075, 13.435], [0.308, 1.96, 15.882], [0.067, 0.92, 11.92], [3.97, 4.461, 10.562], [2.212, 2.928, 10.803], [2.421, 8.505, 10.858], [8.928, 7.34, 17.346], [2.39, 6.797, 14.444], [6.124, 10.221, 14.857], [5.54, 3.429, 11.972], [0.676, 3.644, 10.44], [0.877, 0.654, 16.997], [7.571, 7.377, 10.938], [8.85, 0.02, 17.339], [3.371, 3.567, 15.394], [6.309, 10.457, 17.154]]}, "structure_after_r2SCAN": {"cell_angstrom": [10.5, 10.5, 28.0], "elements": "Si O O O O O Si O O O O O Si Si O Si O O O Si O O O Si O Si Si Si O O Si Si O Si Si Si O O O Si Si O Si O O Si O O O O O Si O Si O O O O Si O Si O Si O O O O O O O O O O O O O O O Hf Hf O O O O O Hf Hf Hf Hf O O O O O O O Hf O Hf Hf O Hf O Hf Hf O O O O O Hf O O O O O O Hf O O O Hf O O Hf Hf O Hf O O Hf O Hf Hf O Hf O O O O O O Hf Hf O Al Na Na O Na O Al Na O Al O O O Al O", "tags": "1101111100111111100001001000011101100010000010000010101010100010111001111112221212212121112122112122222122211121121221121211111222122122111222111111111111111111", "positions_angstrom": [[7.299, 0.668, 11.869], [1.188, 6.315, 13.334], [5.498, 1.942, 7.59], [5.379, 8.068, 11.857], [8.55, 0.563, 12.917], [1.059, 4.827, 9.248], [2.017, 6.134, 9.167], [8.022, 3.138, 13.228], [8.62, 5.064, 6.491], [3.021, 6.167, 7.797], [2.096, 7.968, 15.588], [3.694, 1.481, 12.318], [10.434, 5.691, 12.531], [2.863, 1.418, 10.901], [9.965, 6.422, 11.12], [7.597, 6.17, 14.057], [6.326, 5.7, 13.089], [2.45, 4.68, 5.588], [6.457, 4.384, 7.82], [3.416, 8.642, 6.052], [3.221, 0.674, 7.23], [7.863, 4.659, 11.015], [1.993, 8.897, 6.848], [6.089, 3.212, 6.768], [6.831, 7.713, 14.156], [8.752, 9.887, 7.113], [2.376, 6.126, 6.282], [6.188, 8.374, 7.603], [5.011, 3.895, 5.765], [4.004, 1.486, 9.689], [8.53, 6.057, 10.477], [6.503, 8.399, 10.722], [9.232, 0.253, 5.813], [4.982, 2.176, 12.91], [8.627, 1.831, 14.001], [0.744, 7.982, 7.374], [3.233, 3.182, 7.583], [9.786, 8.64, 7.285], [1.077, 7.513, 8.9], [7.53, 5.58, 7.607], [8.826, 3.444, 6.392], [0.48, 1.343, 7.431], [0.002, 1.269, 5.871], [3.533, 9.895, 5.021], [8.442, 5.943, 8.894], [3.462, 3.5, 5.984], [7.404, 2.807, 5.921], [4.726, 8.61, 6.985], [8.807, 0.345, 8.432], [3.287, 2.171, 5.077], [4.085, 7.073, 13.852], [3.953, 1.818, 8.132], [7.146, 9.842, 11.041], [2.821, 0.724, 5.624], [10.199, 1.85, 14.323], [9.991, 2.781, 5.464], [4.688, 2.772, 14.364], [9.069, 2.975, 7.934], [5.519, 7.144, 13.203], [6.768, 6.92, 7.185], [9.789, 1.638, 8.491], [0.836, 6.633, 6.444], [7.302, 3.39, 11.774], [7.237, 9.408, 6.939], [10.309, 2.115, 9.944], [7.528, 1.98, 10.956], [7.733, 1.505, 15.306], [3.229, 7.18, 5.371], [1.272, 0.677, 5.11], [6.071, 0.932, 12.93], [1.973, 0.131, 10.906], [5.987, 8.464, 9.213], [1.622, 3.785, 18.078], [9.374, 5.166, 19.038], [9.026, 1.72, 19.268], [10.232, 5.219, 22.914], [2.175, 5.225, 22.953], [7.743, 3.477, 21.145], [2.551, 1.771, 17.754], [1.027, -0.03, 22.534], [2.936, 6.345, 10.434], [10.27, 3.469, 20.956], [2.176, 8.718, 22.953], [6.377, 8.803, 19.23], [4.977, 5.231, 22.895], [10.409, 0.054, 18.752], [3.608, 8.724, 21.418], [10.365, 3.292, 18.836], [2.867, 5.278, 17.491], [1.457, 6.544, 17.932], [4.978, 1.73, 22.896], [0.124, 4.172, 12.036], [10.269, 6.971, 20.957], [5.018, 6.976, 20.936], [1.134, 1.635, 19.224], [1.025, 8.874, 18.639], [8.86, 5.227, 21.441], [6.581, 7.158, 17.3], [8.86, 1.727, 21.44], [1.028, 6.972, 22.535], [7.746, 6.979, 21.145], [6.268, -0.021, 22.528], [4.977, 8.728, 22.892], [2.584, 8.58, 17.336], [1.029, 3.47, 22.535], [2.489, -0.029, 21.135], [5.017, 3.474, 20.94], [3.831, 8.691, 19.277], [7.618, 5.418, 15.476], [3.912, 5.191, 19.246], [6.27, 3.478, 22.528], [9.78, 2.644, 16.989], [6.347, 1.624, 18.859], [7.417, 5.229, 22.958], [3.912, 1.78, 19.284], [2.492, 3.474, 21.138], [10.233, 8.727, 22.912], [7.729, 8.79, 17.756], [7.113, 3.533, 17.483], [2.179, 1.72, 22.953], [3.956, 7.037, 17.311], [6.27, 6.978, 22.525], [6.416, 5.32, 19.017], [2.884, 5.111, 15.424], [5.239, 7.05, 18.866], [7.762, 5.506, 17.411], [2.128, 2.422, 15.77], [3.609, 1.723, 21.421], [7.42, 1.73, 22.963], [7.742, -0.02, 21.146], [5.456, 3.471, 18.798], [7.417, 8.73, 22.959], [3.608, 5.226, 21.42], [5.126, -0.052, 18.775], [2.489, 6.974, 21.134], [8.86, 8.729, 21.439], [9.081, 8.782, 19.35], [3.592, -0.044, 17.387], [4.124, 3.419, 17.138], [5.016, -0.023, 20.94], [10.237, 1.721, 22.909], [10.268, -0.033, 20.954], [10.353, 7.14, 18.841], [7.795, 1.594, 17.318], [9.073, 6.023, 13.459], [0.449, 1.833, 15.851], [0.112, 0.783, 11.82], [4.009, 4.431, 10.545], [2.25, 2.9, 10.848], [2.477, 8.512, 10.692], [9.091, 7.18, 17.331], [2.488, 6.666, 14.44], [6.366, 10.06, 14.775], [5.656, 3.346, 11.964], [0.72, 3.6, 10.442], [1.006, 0.534, 16.975], [7.606, 7.283, 10.953], [8.991, -0.128, 17.327], [3.502, 3.442, 15.368], [6.45, 10.294, 17.12]]}, "run_times": ["melt and quench of 2 cells with the learned potential PET-MAD, 64 runs (160 atoms): 2,497 to 6,176 s each on 4 vCPUs (AMD EPYC, Intel Xeon).", "r²SCAN relaxation, 125 runs (160 atoms): 102 to 936 s each on 16 vCPUs (AMD EPYC, Intel Xeon).", "HSE06 single point, 4 runs (160 atoms): 386 to 855 s each on 16 vCPUs (AMD EPYC, Intel Xeon)."]}